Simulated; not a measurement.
{"formula": "Fe2Ni8Pd", "space_group": "C2/m", "property": "orbital make-up of the electronic states", "method": {"name": "r²SCAN, with Löwdin's projections of the states", "program": "our DFT code", "known_error": "In our tests on 61 crystals, our DFT code and VASP agreed within 0.05 eV on a centre and 1 point on a share nine times in ten, but another choice of orbitals often changes a share by 10 to 60% of itself, and typically moves a centre by 0.1 eV, or by 0.3 for an early metal's d and 0.7 for a metal's p."}, "notes": ["Our DFT code projects the states on free atoms' orbitals, made orthogonal by Löwdin's method, and our own script averages over energy, so counts and shares are approximate.", "A shell's centre is the mean energy of the middle 80% of its filled states, over all its element's atoms, and its marks are the means around their 10% and 90% points. Its count includes its share of the bonds, so a formally empty shell has one too.", "Energies are from the Fermi level, and states are counted down to −12 eV. A shell may have gaps between its marks, so its centre is a mean and needn't be a level. Weight in a distant band can pull a mark far out, and the centre too.", "Densities of states are of both spins, and are converged to about 5%, except beside narrow peaks and in dips. Those at the Fermi level are averaged over about 0.1 eV, so beside a steep edge they take in its tail.", "The rest of the states lies in shells that aren't named, such as most elements' outer s, or in no orbital, as between the atoms. Most metals' empty p shells aren't projected on, so their neighbours' counts and shares take in part of that weight.", "The remaining notes are on the crystal's structure and ground state.", "r²SCAN puts the magnetic metals Cr, Fe and Co too low in energy beside many of their compounds, so one that has been made can seem unstable, most of all where that element is among its competing phases.", "r²SCAN can give a metal moments that are too large, or that the real one lacks, and can choose the wrong order."], "values": {"filled_shells": {"Fe 3d": {"electrons_per_atom": 6.6, "centre_eV": -3.53, "lower_mark_eV": -5.4, "upper_mark_eV": -1.3}, "Ni 3d": {"electrons_per_atom": 8.8, "centre_eV": -2.25, "lower_mark_eV": -4.3, "upper_mark_eV": -0.8}, "Pd 4d": {"electrons_per_atom": 9.3, "centre_eV": -3.68, "lower_mark_eV": -5.4, "upper_mark_eV": -1.1}}, "states_at_the_fermi_level_per_eV_per_atom": 0.83, "mean_states_per_eV_per_atom_in_ranges_from_the_fermi_level": {"−1.5 to 0 eV": 1.6, "−0.3 to 0 eV": 0.83, "0 to 0.3 eV": 0.86, "0 to 1.5 eV": 0.8}, "shares_at_the_fermi_level_percent": {"Ni 3d": 73, "Fe 3d": 10, "Pd 4d": 5, "the rest": 12}, "states_at_the_fermi_level_per_eV_per_atom_of_its_element": {"Fe 3d": 0.44, "Ni 3d": 0.83, "Pd 4d": 0.49}}, "structure": {"cell": {"a": 12.793, "b": 3.543, "c": 5.665, "beta": 106.05}, "sites": [["Fe", "4i", 0.2743, 0, 0.3522], ["Ni", "4i", 0.0934, 0, 0.4608], ["Ni", "4i", 0.1828, 0, 0.9073], ["Ni", "4i", 0.3574, 0, 0.8033], ["Ni", "4i", 0.4534, 0, 0.281], ["Pd", "2a", 0, 0, 0]], "relaxed_in": "r²SCAN", "starting_structure": "a calculated one from the Alexandria database"}, "ground_state": {"method": "r²SCAN", "program": "our DFT code", "energy_above_hull_meV_per_atom": 60, "magnetic_order": "ferromagnetic"}, "notes_on_the_results": {"notes": ["Within 1.5 eV of the Fermi level the density of states, per eV and atom and averaged over about 0.1 eV, is highest (2.87) at −1.30 eV. Within 1.5 eV of the Fermi level it is lowest (0.65) at +0.80 eV."]}, "run_times": {"this_property": ["Our DFT code, r²SCAN single point with density of states (11 atoms, 700 k-points, 4,332-point k-mesh for the density of states, spin-polarised): 5.7 min on 16 vCPUs (Intel Xeon)."]}}